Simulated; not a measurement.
{"formula": "Na4CoIr3S8", "space_group": "R-3m", "property": "band gap", "method": {"name": "HSE06, without phonons or spin–orbit coupling, but for the values that name the coupling", "program": "dft", "known_error": "In our tests on eight compounds of Cr, Fe, Co or Ni without moments, HSE06's gap was always wider than the measured one, by 0.5 to 2.3 eV, about as much as it lay above plain r²SCAN's."}, "notes": ["Whether the gap is direct is left open, since the calculated cell is nearly 4 copies of a smaller one, whose bands it folds together.", "If this gap lies between the filled and the empty d levels of Co, HSE06 may overstate it, since in pyrite it sets such levels over 1 eV farther apart than GW does (Zhang and Jiang, 2021, Front. Chem. 9, 747972).", "The change that spin–orbit coupling makes to the gap is from HSE06 made self-consistent with it."], "structure": {"cell": {"a": 7.19, "c": 18.648}, "sites": [["Na", "3a", 0, 0, 0], ["Na", "9e", 0.5, 0, 0], ["Co", "3b", 0, 0, 0.5], ["Ir", "9d", 0.5, 0, 0.5], ["S", "6c", 0, 0, 0.2297], ["S", "18h", 0.1625, 0.8375, 0.5622]], "relaxed_in": "r²SCAN", "starting_structure": "a calculated one from the Alexandria database"}, "values": {"band_gap_eV": 1.69, "gap_type": null, "least_direct_gap_eV": null, "band_gap_with_spin_orbit_eV": 1.64}, "ground_state": {"method": "r²SCAN", "program": "dft", "energy_above_hull_meV_per_atom": 19, "band_gap_eV": 0.78, "band_gap_with_spin_orbit_eV": 0.74, "magnetic_order": "none"}, "run_times": {"this_property": ["HSE06 single point, 2 runs (16 atoms): 6 s (16 k-points) and 31 s (4×4×4 k-mesh) on 16 vCPUs.", "HSE06+SOC single point (16 atoms, 16 k-points): 79 s on 16 vCPUs (Intel Xeon).", "Together these used 31 vCPU-minutes."]}}